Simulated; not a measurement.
{"formula": "LaCoGe3", "space_group": "I4mm", "property": "relaxed structure and ground state", "method": {"name": "r²SCAN+D3", "program": "dft", "in_general": "The crystal is relaxed with density functional theory in a plane-wave PAW code, using r²SCAN+D3, with spin. That is r²SCAN, a meta-GGA functional, with the D3(BJ) correction for dispersion forces. DFT starts from a learned potential's guess (PET-MAD or PET-OMat) where that lies near the starting structure, and from the starting structure too where the guess goes far. A few collinear magnetic orders are tried wherever a moment survives, and the relaxation keeps the starting symmetry unless such an order lowers it. All this is at 0 K, for perfectly ordered crystals, without zero-point energy, spin–orbit coupling or a Hubbard U. D3 adds an attraction between pairs of atoms, whose strength goes by their elements and their numbers of neighbours. It is used with Becke–Johnson damping and without its three-body term. D4 has one, but its pair terms differ too, since they depend on charges and have other fitted numbers. In the binding between layers, chains or molecules, that difference outweighed the triples in about half of 38 crystals that we compared. For some elements the pairs' strength can change abruptly with the number of neighbours, which put steps of up to 75 meV per atom in the energies of their measured crystals as we scaled the cells. Such steps turned up with Cr, Mn, Fe, Co, Ni, Ge, Mo, Tc, Ru, Pd, In, Sn, W, Re, Tl and Pb, though seldom with some of them.", "caveats": ["r²SCAN puts the magnetic metals Cr, Fe and Co too low in energy beside many of their compounds, so one that has been made can seem unstable, most of all where that element is among its competing phases. In our tests, the formation energies of CoSb, Co₂P, Zr₂Co, HfCo₂, FeGe, FeSi and Cr₃Si lay about 0.1 to 0.2 eV per atom above measured ones, but those of Pt's alloys with Cr or Fe (CrPt₃, FePt, FePt₃ and Fe₃Pt) lay about as far below."]}, "notes": ["r²SCAN puts the magnetic metals Cr, Fe and Co too low in energy beside many of their compounds, so one that has been made can seem unstable, most of all where that element is among its competing phases. In our tests, the formation energies of CoSb, Co₂P, Zr₂Co, HfCo₂, FeGe, FeSi and Cr₃Si lay about 0.1 to 0.2 eV per atom above measured ones, but those of Pt's alloys with Cr or Fe (CrPt₃, FePt, FePt₃ and Fe₃Pt) lay about as far below.", "The dispersion term of r²SCAN+D3 can change abruptly with an atom's number of neighbours. As we scaled measured crystals' cells, this put steps of up to 15 meV per atom in the energies of some with Co, and of up to 5 meV per atom in the energies of some with Ge. We didn't check this crystal or its elements' references for such a step. One could make its cell and energy wrong."], "values": {"volume_Å3_per_atom": 18.27, "density_g_per_cm3": 7.56, "formation_energy_eV_per_atom": -0.602, "band_gap_eV": 0.0, "magnetic_order": "none"}, "structure": {"cell": {"a": 4.319, "c": 9.796}, "sites": [["La", "2a", 0, 0, 0], ["Co", "2a", 0, 0, 0.3353], ["Ge", "2a", 0, 0, 0.5684], ["Ge", "4b", 0, 0.5, 0.2422]], "relaxed_in": "r²SCAN+D3", "starting_structure": "a measured one from the Crystallography Open Database", "before_relaxation": {"space_group": "I4mm", "cell": {"a": 4.35, "c": 9.868}, "sites": [["La", "2a", 0, 0, 0], ["Co", "2a", 0, 0, 0.3361], ["Ge", "2a", 0, 0, 0.5659], ["Ge", "4b", 0, 0.5, 0.2353]]}}, "measured": ["Measured at an unlisted temperature: a = 4.350 Å and c = 9.868 Å (Pecharsky et al., Physical Review B 47, 11839, 1993; COD 1527923). The relaxed volume is 2.1% smaller. In the measured cell, the relaxed fractional coordinates put every atom within 0.04 Å of its measured place."], "notes_on_the_results": {"notes": ["Relaxed LaCoGe₃: space group I4mm, 5 atoms in the primitive cell, 18.27 Å³ per atom, 7.56 g/cm³", "Neighbours: La has 12 Ge (4 at 3.13, 4 at 3.21 and 4 at 3.32 Å) and 5 Co (1 at 3.28 and 4 at 3.45 Å). Co has 5 Ge (1 at 2.28 and 4 at 2.34 Å) and 5 La (1 at 3.28 and 4 at 3.45 Å). Ge1 has 1 Co at 2.28 Å, 4 Ge at 2.75 Å and 4 La at 3.13 Å. Ge2 has 2 Co at 2.34 Å (134° apart), 6 Ge (2 at 2.75 and 4 at 3.05 Å) and 4 La (2 at 3.21 and 2 at 3.32 Å).", "Formation energy: −0.602 eV per atom, from double hcp La (space group P6_3/mmc), ferromagnetic fcc Co (space group Fm-3m; r²SCAN+D3 puts this form 24 meV per atom lower than hcp Co) and Ge (space group Fd-3m).", "Magnetism: no moments. No lower state came from starting with parallel or opposed spins.", "Band gap (r²SCAN+D3): none, so it is a metal. The density of states at the Fermi level, averaged over about 0.1 eV, is 0.35 per eV per atom."]}, "run_times": {"this_calculation": ["r²SCAN+D3 single point, 11 runs: from 9 s (5 atoms, 400 k-points, light settings) to 47 s (10 atoms, 216 k-points, spin-polarised, light settings) on 4 vCPUs, summing to 4.1 min.", "r²SCAN+D3 single point (10 atoms, 256 k-points, spin-polarised, light settings): 13 s on 16 vCPUs (AMD EPYC).", "r²SCAN+D3 relaxation (5 atoms, 400 k-points, 5 steps): 17 s on 4 vCPUs (AMD EPYC).", "r²SCAN+D3 single point with band energies (5 atoms, 512 k-points, bands at 210 k-points): 28 s on 4 vCPUs (AMD EPYC).", "s-dftd3, D3 dispersion energies at several volumes (5 atoms): 1 s on 4 vCPUs (Intel Xeon).", "Together these used 23 vCPU-minutes."]}}